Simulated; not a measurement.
{"formula": "BaGdCl5", "space_group": "C2/c", "property": "dielectric response", "method": {"name": "r²SCAN+rVV10 finite displacements for the vibrations and the Born charges, by forces and Berry phases, and HSE06 perturbation theory for the electronic permittivity, at 0 K, in its magnetic order", "program": "dft", "known_error": "In our tests of this method on magnetic insulators in which HSE06 gave a value, most of them with a U, the electronic permittivity was typically 5% from the measured one (12 crystals, whose mean errors reached 10%), and the static one typically 7% (15, many measured at room temperature, whose mean errors reached 21%)."}, "notes": ["Perturbation theory here doesn't take r²SCAN with spin, so the electronic permittivity is HSE06's, on the same structure.", "The indices and the reflectance, at normal incidence, hold well below the gap and above the vibrations, and the polarisability is by Clausius and Mossotti's relation. A single permittivity is a mean over directions, and the single index and the reflectance follow from the mean electronic permittivity. The principal indices are listed lowest first, and the birefringence is their spread.", "Tensors have x along a and y in the plane of a and b, and a Born tensor is that of the atom at its site's listed position, with a row for each direction of the field. An element's sites are numbered in the structure's order.", "The listed frequencies are harmonic, at Γ and transverse, with each degenerate set given once. Stability away from Γ wasn't calculated.", "The remaining notes are on the crystal's structure and ground state.", "The gap of a halide in r²SCAN+rVV10 is typically 25 to 35% too narrow, by our tests.", "r²SCAN+rVV10 can choose the wrong magnetic order, or give one to a crystal that really has none."], "caution": "The crystal's structure or ground state is in some doubt; see the notes after the results.", "structure": {"cell": {"a": 5.503, "b": 19.169, "c": 6.802, "beta": 92.89}, "sites": [["Ba", "4e", 0, 0.1721, 0.25], ["Gd", "4e", 0, 0.4224, 0.25], ["Cl", "4e", 0, 0.8711, 0.25], ["Cl", "8f", 0.0074, 0.3108, 0.9959], ["Cl", "8f", 0.2453, 0.4678, 0.598]], "relaxed_in": "r²SCAN+rVV10", "starting_structure": "a calculated one from the Materials Project"}, "values": {"static_permittivity": 12.4, "electronic_permittivity": 3.39, "ionic_permittivity": 9.03, "refractive_index": 1.84, "principal_refractive_indices": [1.82, 1.845, 1.854], "birefringence": 0.034, "reflectance_below_the_gap": 0.087, "electronic_polarisability_Å3_per_formula_unit": 18.9, "static_permittivity_tensor": [[11.9, 0, 0.3], [0, 8.63, 0], [0.3, 0, 16.8]], "electronic_permittivity_tensor": [[3.38, 0, 0.06], [0, 3.4, 0], [0.06, 0, 3.37]], "born_charges_e": [{"site": "Ba", "mean": 2.81, "tensor": [[2.77, 0, 0.14], [0, 2.9, 0], [0.12, 0, 2.76]]}, {"site": "Gd", "mean": 3.83, "tensor": [[3.69, 0, 0.09], [0, 3.99, 0], [0.07, 0, 3.83]]}, {"site": "Cl1", "mean": -1.38, "tensor": [[-2.12, 0, 0.04], [0, -0.85, 0], [0.05, 0, -1.17]]}, {"site": "Cl2", "mean": -1.35, "tensor": [[-1.2, 0.02, 0.02], [0.02, -1.55, -0.21], [0.01, -0.23, -1.31]]}, {"site": "Cl3", "mean": -1.28, "tensor": [[-0.97, 0.41, -0.16], [0.37, -1.47, -0.34], [-0.13, -0.44, -1.4]]}], "infrared_active_frequencies_cm-1": [29, 71, 82, 94, 109, 123, 135, 139, 146, 151, 157, 179, 184, 195, 200, 223, 234, 267], "permittivity_that_each_adds": [2.53, 0.7, 0.65, 0.41, 0.69, 1.4, 0.69, 0.0, 0.65, 0.05, 0.22, 0.29, 0.39, 0.06, 0.08, 0.08, 0.08, 0.07], "other_optical_frequencies_cm-1": [51, 64, 68, 74, 88, 105, 118, 120, 123, 140, 147, 163, 166, 190, 191, 203, 215, 218, 244, 245, 263], "highest_polar_longitudinal_frequency_cm-1": 288}, "ground_state": {"method": "r²SCAN+rVV10", "program": "dft", "energy_above_hull_meV_per_atom": 0, "magnetic_order": "ferromagnetic", "kind_of_order_is_decided_in_this_method": false}, "notes_on_the_results": {"notes": ["Of the 9.03 that the ions add to the mean permittivity, 2.53 comes from the vibration at 29 cm⁻¹ (kinetic energy 43% Ba, 41% Cl and 16% Gd) and 1.40 from that at 123 cm⁻¹ (67% Cl and 31% Gd). The polar vibrations' mean frequency, weighted by what each adds and taken over inverse squares, is 50 cm⁻¹.", "The lowest optical vibration's kinetic energy is 43% Ba, 41% Cl and 16% Gd, and the highest one's 95% Cl.", "The structure's symmetry forbids piezoelectricity.", "For comparison, the crystal was relaxed again and calculated wholly in PBEsol, without dispersion forces. Its volume there is 2.2% smaller. Its gap on the k-mesh is then 2.09 eV. That gives a mean electronic permittivity of 3.89 and no firm static one, with the lowest vibration at 20 cm⁻¹. That relaxation, and any run in PBEsol with phonons or Berry phases, count in this record's times, but not in its values.", "The remaining notes are on the crystal's structure and ground state.", "The magnetic order is undecided, since the lowest states are too close to rank with confidence."]}, "run_times": {"this_property": ["r²SCAN+rVV10 finite-difference Γ-point phonons with their ground state (14 atoms, 36 k-points, spin-polarised): 2.7 min on 16 vCPUs (AMD EPYC).", "r²SCAN+rVV10 single point with Berry-phase polarisation, 22 runs (14 atoms, 4×4×4 k-mesh, spin-polarised): 12 to 28 s each on 16 vCPUs, summing to 7.6 min.", "HSE06 single point (14 atoms, 10 k-points, spin-polarised): 17 s on 16 vCPUs (AMD EPYC).", "HSE06 DFPT permittivity and Born charges with their ground state (14 atoms, 10 k-points, further k-points of its own for the field's response, spin-polarised): 3.5 min on 32 vCPUs (AMD EPYC).", "PBEsol single point (14 atoms, 36 k-points, spin-polarised): 22 s on 4 vCPUs (AMD EPYC).", "PBEsol single point (14 atoms, 135 k-points, spin-polarised): 9 s on 16 vCPUs (AMD EPYC).", "PBEsol relaxation (14 atoms, 36 k-points, spin-polarised, 5 steps): 12 s on 16 vCPUs (AMD EPYC).", "PBEsol single point with band energies, 2 runs (14 atoms, 135 k-points, spin-polarised): 19 s (bands at 27 k-points) and 31 s (bands at 86 k-points) on 16 vCPUs (AMD EPYC).", "PBEsol DFPT Γ-point phonons, permittivity and Born charges with their ground state (14 atoms, 40 k-points, further k-points of its own for the field's response, spin-polarised): 82 s on 16 vCPUs (AMD EPYC).", "Together these used 5.4 vCPU-hours."]}}